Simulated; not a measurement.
{"material": "amorphous SiO₂/largely crystalline HfO₂ with an oxide layer of 75% Ce and 25% Gd", "family": "dipole layers between amorphous silica and largely crystalline hafnia", "design": {"dopant": "Ce", "codopant": "Gd", "share": 25}, "added_cations_1e14_per_cm2": {"Ce": 5.44, "Gd": 1.81}, "method": "Learned potentials made this structure. NEP89 quenched the two films, and PET-MAD relaxed them, and then, with every mass set to 25 u, melted the middle of the stack at 5000 K, held it at 3200 K for 4.5 ps, cooled it to 1400 K in 9 ps and then to 100 K, and relaxed it. r²SCAN in VASP at 420 eV (PAW, Γ point, dipole correction) then relaxed it for up to 12 steps, towards 0.12 eV/Å. Atoms tagged 0 stayed where the potentials put them, and those tagged 2 moved as one body. A threshold shift is the vacuum step of a blank, which is the same stack with a layer of HfO₂, less this stack's. The learned potential is poor for open 4f shells, so it melted Y in place of Gd, and only the DFT relaxation tells the two apart. There Gd is trivalent, with its 4f electrons held in the core, so their levels are left out of the gap. Our DFT code has no PAW file of Eu, Gd or Yb with 4f in the core, so VASP calculated these cells. The undoped ones are our DFT code's.", "check_against_measurements": "This method missed its check: for six elements, differences between mean shifts were 0.32 V off, where 0.25 was allowed and predicting no change gives 0.44. That supports a large change's direction, and not its size. The other quantities are unchecked. No measured shift was compared for Ce. Measured with Gd alone, in other stacks: about −0.35 V from a cap of unknown dose, though +0.11 V without the gate's silicon overlayer (Caraveo-Frescas et al., Applied Physics Letters, 2012).", "limits": "There is no silicon channel, gate metal or fixed charge, and the layer was put at the interface by hand. The potentials have no explicit long-range electrostatics. PET-MAD's energies favour large dipoles more than r²SCAN's do, so it probably exaggerates differences between layers. The slab's free faces can set its gap. The melt's height is fixed by an assumed volume for each oxide, which the added thickness mostly repeats.", "note": "This is one small glass. Its step scatters from glass to glass by 0.6 to 1.2 V, depending on the layer, so only the mean of many is a prediction. A state's shares are of its weight inside VASP's PAW spheres, and another division would give other shares.", "zero_of_the_shifts": "The blank only adds HfO₂ to HfO₂, which should shift nothing, yet its vacuum step lies 0.26 ± 0.05 V from that of the stack with no layer, for an unknown cause. So the zero of these shifts is unsure by about that much, and those from the blank were mostly more negative than the measured ones.", "threshold_shift_of_all_cells_V": {"mean": -0.508, "standard_error": 0.065, "cells": 121, "mean_from_the_stack_with_no_layer": -0.233}, "r2SCAN": {"vacuum_step_hafnia_less_silica_eV": -0.487, "slab_gap_eV": 0.591, "highest_filled_state_shares": {"O": 0.9, "Si": 0.0, "Hf": 0.08, "Ce": 0.02, "Gd": 0.0}, "lowest_empty_state_shares": {"O": 0.02, "Si": 0.0, "Hf": 0.0, "Ce": 0.98, "Gd": 0.0}, "threshold_shift_V": -0.464, "largest_force_left_eV_per_angstrom": 0.339, "dopants": {"Ce": {"effective_coordination_number": 5.07, "oxygen_bond_angstrom": 2.235, "share_of_its_oxygens_on_Si": 0.5, "share_of_its_oxygens_on_Hf": 0.63}, "Gd": {"effective_coordination_number": 5.7, "oxygen_bond_angstrom": 2.32, "share_of_its_oxygens_on_Si": 0.77, "share_of_its_oxygens_on_Hf": 0.54}}, "Si_O_Si_bridges": 36, "oxygens_on_one_Si": 24, "O_O_bonds": 0}, "structure_from_the_learned_potentials": {"cell_angstrom": [10.5, 10.5, 30.0], "elements": "O O O O Si O O Si O O O Si O O Si O O Si O O O O O O O O O O Si O Si O Si O O Si O Si O O O O Si O Si O O Si O O Si Si Si O O Si O O O O O Si Si O Si Si O Si Si Si O O O O O O O O O O Hf Hf Hf Hf Hf O Hf O O Hf Hf O O O O O O O O Hf O O O Hf Hf O Hf O O Hf Hf O Hf O O Hf O O O O O O Hf O O Hf Hf Hf O O Hf Hf Hf O Hf O O O O O O O O O O O O O Ce Gd O O Ce O Ce O O O Ce Ce O O O Ce O O Gd", "tags": "01000010101100001000110010110110011101110110101010101000111111100011011021212121222121112212122222112212122111122221211112211211211122221111122111111111111111111111111", "positions_angstrom": [[1.927, 1.31, 7.854], [7.096, 1.214, 11.504], [3.949, 4.829, 6.082], [0.362, 1.265, 5.733], [1.901, 1.433, 6.221], [4.692, 8.739, 5.598], [4.472, 4.923, 13.447], [2.369, 4.428, 6.212], [9.201, 1.173, 12.786], [0.579, 6.617, 7.656], [7.585, 9.471, 13.038], [5.82, 5.781, 13.626], [9.398, 4.539, 7.433], [5.057, 4.369, 8.283], [8.849, 8.543, 6.278], [2.846, 0.21, 5.706], [0.577, 9.2, 12.26], [0.757, 1.27, 8.97], [10.086, 7.746, 5.557], [2.122, 8.178, 6.077], [6.762, 1.372, 13.939], [8.448, 5.613, 11.584], [7.41, 8.107, 5.645], [7.438, 3.297, 8.659], [5.682, 2.148, 9.746], [5.612, 6.641, 6.892], [1.963, 7.667, 14.125], [1.854, 7.922, 10.463], [5.364, 5.053, 6.852], [1.569, 2.821, 14.68], [6.284, 1.221, 15.502], [6.166, 9.104, 7.716], [8.04, 3.655, 7.182], [0.156, 3.774, 12.039], [0.087, 5.005, 9.743], [8.355, 8.636, 9.354], [9.86, 1.13, 8.165], [0.865, 8.81, 13.807], [6.396, 10.162, 15.942], [0.946, 2.564, 9.91], [2.357, 2.89, 5.659], [7.675, 10.17, 9.521], [7.093, 6.22, 10.994], [6.804, 4.389, 6.371], [0.996, 4.01, 10.685], [1.598, 4.3, 7.668], [5.764, 6.865, 14.833], [5.981, 8.136, 6.409], [8.645, 8.768, 17.262], [1.528, 5.65, 5.458], [6.496, 0.722, 10.104], [9.491, 1.085, 6.578], [6.045, 3.668, 9.347], [8.904, 10.156, 6.126], [3.611, 9.394, 7.904], [0.962, 7.053, 6.139], [2.43, 4.755, 10.868], [9.704, 8.571, 10.21], [7.375, 7.439, 9.946], [0.973, 10.449, 9.901], [6.277, 4.834, 10.458], [7.696, 0.534, 12.877], [8.1, 7.259, 17.566], [8.875, 8.168, 7.852], [4.966, 9.235, 8.795], [0.256, 5.11, 8.171], [6.021, 6.646, 12.178], [1.025, 3.179, 16.195], [3.306, 9.262, 6.305], [0.677, 9.04, 10.67], [5.177, 10.312, 9.951], [8.444, 2.309, 6.358], [2.591, 6.707, 24.48], [7.228, 2.3, 16.324], [2.587, 1.458, 24.483], [6.064, 5.492, 20.922], [6.089, 9.147, 24.539], [2.93, 5.834, 15.903], [4.336, 1.497, 22.529], [2.623, 5.443, 20.835], [9.59, 5.336, 23.009], [4.34, 2.75, 24.113], [0.84, 7.999, 24.111], [0.833, 6.698, 20.367], [7.838, 8.0, 24.11], [0.997, 0.179, 18.734], [4.462, 6.646, 20.387], [9.555, 0.253, 20.989], [7.838, 1.5, 22.528], [0.84, 2.749, 24.112], [0.634, 1.419, 20.362], [2.59, 9.148, 24.542], [9.96, 8.113, 20.486], [0.841, 4.221, 22.723], [0.835, 1.498, 22.527], [2.59, 3.899, 24.54], [9.588, 6.704, 24.481], [7.837, 6.749, 22.526], [6.134, 1.067, 18.455], [7.852, 1.098, 20.118], [6.088, 6.706, 24.481], [9.59, 3.895, 24.534], [6.603, 2.848, 19.969], [2.592, 0.086, 23.014], [2.416, 9.168, 18.526], [6.089, 1.457, 24.483], [6.089, 5.336, 23.01], [3.914, 8.265, 17.404], [6.504, 7.411, 17.271], [8.016, 8.003, 20.621], [4.693, 6.48, 16.655], [7.839, 9.473, 22.723], [6.089, 0.086, 23.013], [9.59, 9.144, 24.534], [6.09, 3.898, 24.538], [9.963, 10.414, 17.296], [4.337, 6.747, 22.524], [0.978, 8.643, 17.144], [2.538, 7.953, 20.065], [4.151, 2.963, 19.094], [9.194, 0.094, 15.374], [4.339, 4.22, 22.724], [4.339, 7.998, 24.111], [5.997, 0.358, 20.959], [4.843, 1.9, 15.83], [7.84, 2.75, 24.112], [10.47, 1.3, 14.402], [5.875, 3.006, 17.872], [4.339, 9.471, 22.724], [4.212, 5.755, 18.601], [2.549, 4.374, 18.897], [4.363, 1.327, 20.293], [9.591, 0.086, 23.011], [0.843, 9.472, 22.724], [2.59, 5.335, 23.011], [7.839, 4.222, 22.722], [5.27, 4.486, 16.482], [9.76, 5.436, 20.938], [8.88, 1.012, 18.386], [2.542, 0.645, 20.922], [1.378, 3.113, 19.753], [9.59, 1.454, 24.484], [0.838, 6.747, 22.526], [7.689, 9.565, 19.56], [7.5, 4.277, 17.943], [9.261, 3.184, 14.346], [5.77, 8.06, 20.052], [2.364, 3.442, 17.05], [3.453, 6.673, 10.995], [7.94, 8.661, 14.993], [1.188, 5.919, 18.522], [1.226, 10.292, 14.395], [8.043, 4.396, 20.126], [4.628, 7.826, 9.642], [0.995, 6.765, 16.037], [0.088, 4.506, 16.235], [0.18, 1.814, 16.477], [7.134, 4.787, 13.866], [8.273, 4.252, 15.915], [8.577, 3.632, 12.408], [8.239, 6.704, 19.066], [10.068, 8.109, 14.551], [3.924, 10.432, 18.884], [5.847, 9.486, 18.192], [8.746, 6.441, 16.326], [9.259, 2.695, 20.352], [3.707, 3.659, 15.088]]}, "structure_after_r2SCAN": {"cell_angstrom": [10.5, 10.5, 30.0], "elements": "O O O O Si O O Si O O O Si O O Si O O Si O O O O O O O O O O Si O Si O Si O O Si O Si O O O O Si O Si O O Si O O Si Si Si O O Si O O O O O Si Si O Si Si O Si Si Si O O O O O O O O O O Hf Hf Hf Hf Hf O Hf O O Hf Hf O O O O O O O O Hf O O O Hf Hf O Hf O O Hf Hf O Hf O O Hf O O O O O O Hf O O Hf Hf Hf O O Hf Hf Hf O Hf O O O O O O O O O O O O O Ce Gd O O Ce O Ce O O O Ce Ce O O O Ce O O Gd", "tags": "01000010101100001000110010110110011101110110101010101000111111100011011021212121222121112212122222112212122111122221211112211211211122221111122111111111111111111111111", "positions_angstrom": [[1.927, 1.31, 7.854], [7.297, 1.279, 11.461], [3.949, 4.829, 6.082], [0.362, 1.265, 5.733], [1.901, 1.433, 6.221], [4.692, 8.739, 5.598], [4.602, 5.525, 13.417], [2.369, 4.428, 6.212], [9.476, 1.504, 12.793], [0.579, 6.617, 7.656], [7.882, 9.776, 13.158], [6.047, 6.239, 13.625], [9.398, 4.539, 7.433], [5.057, 4.369, 8.283], [8.849, 8.543, 6.278], [2.846, 0.21, 5.706], [0.496, 9.456, 12.237], [0.757, 1.27, 8.97], [10.086, 7.746, 5.557], [2.122, 8.178, 6.077], [7.173, 1.812, 13.906], [8.525, 5.705, 11.455], [7.41, 8.107, 5.645], [7.438, 3.297, 8.659], [5.706, 2.224, 9.865], [5.612, 6.641, 6.892], [2.279, 8.01, 13.71], [1.762, 7.955, 10.578], [5.364, 5.053, 6.852], [1.852, 3.334, 14.68], [6.562, 1.738, 15.442], [6.166, 9.104, 7.716], [8.04, 3.655, 7.182], [0.274, 3.856, 12.07], [0.116, 5.003, 9.744], [8.344, 8.704, 9.314], [9.86, 1.13, 8.165], [1.15, 9.172, 13.686], [6.791, 10.728, 16.015], [0.982, 2.578, 9.92], [2.357, 2.89, 5.659], [7.7, 10.241, 9.458], [7.146, 6.324, 10.916], [6.804, 4.389, 6.371], [1.069, 4.044, 10.68], [1.598, 4.3, 7.668], [6.088, 7.323, 14.831], [5.981, 8.136, 6.409], [9.097, 9.28, 17.405], [1.528, 5.65, 5.458], [6.547, 0.784, 10.122], [9.491, 1.085, 6.578], [6.06, 3.723, 9.379], [8.904, 10.156, 6.126], [3.611, 9.394, 7.904], [0.962, 7.053, 6.139], [2.466, 4.888, 10.888], [9.651, 8.616, 10.232], [7.345, 7.5, 9.821], [0.986, 10.443, 9.856], [6.303, 4.94, 10.45], [7.99, 0.815, 12.872], [8.482, 7.79, 17.654], [8.875, 8.168, 7.852], [4.966, 9.235, 8.795], [0.256, 5.11, 8.171], [6.249, 6.951, 12.132], [1.337, 3.673, 16.209], [3.306, 9.262, 6.305], [0.606, 9.114, 10.692], [5.238, 10.356, 9.912], [8.444, 2.309, 6.358], [3.06, 7.399, 24.5], [7.377, 2.898, 16.316], [3.056, 2.15, 24.503], [6.504, 6.133, 20.95], [6.558, 9.839, 24.558], [3.286, 6.489, 15.965], [4.805, 2.189, 22.548], [3.069, 6.082, 20.837], [10.058, 6.028, 23.028], [4.808, 3.442, 24.133], [1.309, 8.691, 24.13], [1.287, 7.349, 20.404], [8.307, 8.692, 24.13], [1.382, 0.749, 18.799], [4.913, 7.254, 20.425], [10.017, 0.912, 21.003], [8.307, 2.192, 22.548], [1.308, 3.441, 24.131], [1.118, 2.043, 20.41], [3.058, 9.839, 24.562], [10.4, 8.745, 20.448], [1.309, 4.913, 22.742], [1.304, 2.19, 22.546], [3.058, 4.59, 24.56], [10.056, 7.396, 24.5], [8.305, 7.441, 22.546], [6.406, 1.732, 18.507], [8.311, 1.729, 20.153], [6.556, 7.398, 24.5], [10.058, 4.587, 24.554], [7.031, 3.477, 20.021], [3.06, 0.778, 23.034], [2.85, 9.785, 18.523], [6.558, 2.149, 24.503], [6.558, 6.028, 23.029], [4.347, 8.864, 17.423], [6.916, 7.988, 17.235], [8.479, 8.649, 20.684], [5.07, 7.061, 16.716], [8.307, 10.164, 22.742], [6.558, 0.778, 23.033], [10.058, 9.836, 24.554], [6.558, 4.59, 24.557], [10.333, 10.976, 17.395], [4.806, 7.439, 22.543], [1.427, 9.226, 17.126], [2.966, 8.573, 20.05], [4.539, 3.613, 19.148], [9.625, 0.542, 15.434], [4.808, 4.912, 22.743], [4.807, 8.69, 24.13], [6.459, 1.016, 20.986], [5.054, 2.295, 15.475], [8.308, 3.442, 24.131], [10.811, 1.729, 14.38], [6.284, 3.657, 18.023], [4.808, 10.162, 22.744], [4.635, 6.366, 18.633], [2.956, 4.986, 18.911], [4.829, 1.955, 20.321], [10.059, 0.777, 23.031], [1.312, 10.164, 22.744], [3.058, 6.027, 23.03], [8.307, 4.914, 22.741], [5.579, 5.013, 16.558], [10.227, 6.1, 20.973], [9.177, 1.643, 18.338], [3.005, 1.313, 20.956], [1.795, 3.749, 19.767], [10.058, 2.145, 24.503], [1.307, 7.438, 22.546], [8.12, 10.211, 19.641], [7.922, 4.867, 17.978], [9.485, 3.55, 14.412], [6.183, 8.686, 20.056], [2.665, 4.036, 17.064], [3.377, 6.858, 11.28], [8.296, 9.106, 15.142], [1.576, 6.541, 18.533], [1.533, 10.703, 14.145], [8.508, 5.026, 20.19], [4.557, 7.891, 9.748], [1.312, 7.286, 16.152], [0.356, 4.971, 16.259], [0.615, 2.245, 16.482], [7.28, 5.158, 13.894], [8.545, 4.777, 15.932], [8.68, 3.838, 12.49], [8.56, 7.286, 19.17], [10.491, 8.516, 14.674], [4.335, 11.017, 18.957], [6.267, 10.098, 18.271], [9.141, 6.953, 16.428], [9.72, 3.313, 20.33], [4.004, 4.158, 15.115]]}, "run_times": ["melt and quench of 2 cells with the learned potential PET-MAD, 64 runs (167 atoms): 2,707 to 6,148 s each on 4 vCPUs (AMD EPYC, Intel Xeon).", "r²SCAN relaxation in VASP, 127 runs (167 atoms): 1,610 to 22,745 s each on 16 vCPUs (AMD EPYC, Intel Xeon).", "HSE06 single point in VASP, 4 runs (167 atoms): 1,684 to 2,945 s each on 16 vCPUs (AMD EPYC, Intel Xeon).", "r²SCAN relaxation in VASP, with no result as it passed its time limit: 24,004 s on 16 vCPUs (Intel Xeon)."]}